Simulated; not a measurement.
{"formula": "NpIr2", "space_group": "Fd-3m", "property": "Mössbauer parameters", "of": {"nucleus": "237Np"}, "method": {"name": "r²SCAN", "program": "dft", "known_error": "In our tests its isomer shifts missed 6 measured ones by 6 mm/s on average, of a range of 92."}, "notes": ["The parameters are for atoms at rest. They are calculated with harder PAW data than usual. Velocities are for the γ ray of 59.54 keV.", "The isomer shift is against NpAl₂, from the density at the nucleus by a straight line that is fitted to the measured shifts of 6 sites. So few sites, of which only one is in a metal, make the known error itself unsure. The one of Np(VI) was missed by 16 mm/s when it was left out of the fit.", "The remaining notes are on the crystal's structure and ground state.", "A partly filled 5f shell has several states in r²SCAN, and a calculation can end in one that is up to 0.1 eV per atom above the lowest, with another gap and another ranking of the magnetic orders. In our tests, r²SCAN's volumes for metals with moments on uranium, plutonium or americium ran from 6% too small to 15% too large.", "The ground state's moments on neptunium are the spins alone, without the orbital moments that spin–orbit coupling brings. The real moments on neptunium, and their order, may be quite different, and in many such metals they vanish.", "DFT can miss strong correlation in the 5f bands of neptunium, so the real states at the Fermi level may be quite different.", "r²SCAN can give a metal moments that are too large, or that the real one lacks, and can choose the wrong order."], "values": {"sites": {"Np": {"isomer_shift_mm_per_s": -4, "quadrupole_coupling_mm_per_s": 0}}}, "structure": {"origin_choice": 2, "cell": {"a": 7.569}, "sites": [["Np", "8a", 0.125, 0.125, 0.125], ["Ir", "16d", 0.5, 0.5, 0.5]], "relaxed_in": "r²SCAN", "starting_structure": "a measured one from the Crystallography Open Database"}, "ground_state": {"method": "r²SCAN", "program": "dft", "energy_above_hull_meV_per_atom": 0, "magnetic_order": "ferromagnetic"}, "notes_on_the_results": {"notes": ["No hyperfine field is given, since at Np it usually comes mostly from the 5f electrons' orbital moment, which needs spin–orbit coupling."]}, "run_times": {"this_property": ["r²SCAN single point with electric field gradients (6 atoms, 15×15×15 k-mesh, spin-polarised, 800 eV cutoff): 53 s on 16 vCPUs (AMD EPYC).", "r²SCAN single point with electric field gradients (6 atoms, 12×12×12 k-mesh, spin-polarised, 800 eV cutoff): 99 s on 4 vCPUs (AMD EPYC).", "Together these used 21 vCPU-minutes."]}}